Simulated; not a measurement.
{"formula": "CdZn4O5", "space_group": "I-4m2", "property": "spin–orbit splittings at the band edges", "method": {"name": "r²SCAN with spin–orbit coupling", "program": "dft", "known_error": "In our tests on 11 semiconductors with no atom heavier than tellurium, r²SCAN's split-off energies were typically 5% under the measured ones (in Carrier and Wei, arXiv:cond-mat/0403409), while its gaps are usually too narrow, and its spin splittings have had only one test against measurement (Sakano et al., arXiv:1205.3005)."}, "notes": ["The bands, and so the gap, were made self-consistent with spin–orbit coupling, with no atom moved.", "The remaining notes are on the crystal's structure and ground state.", "The gap of an oxide of Zn, Cd, In or tetravalent Sn in r²SCAN is often half the real one."], "structure": {"cell": {"a": 3.276, "c": 23.454}, "sites": [["Cd", "2a", 0, 0, 0], ["Zn", "4e", 0, 0, 0.2028], ["Zn", "4e", 0, 0, 0.3914], ["O", "2c", 0, 0.5, 0.25], ["O", "4f", 0, 0.5, 0.0615], ["O", "4f", 0, 0.5, 0.6557]], "relaxed_in": "r²SCAN", "starting_structure": "a calculated one, made by putting other elements into a structure from the Materials Project or the Crystallography Open Database and relaxing it with the learned potential PET-OMat"}, "values": {"r²SCAN_gap_without_the_coupling_eV": 0.72, "r²SCAN_gap_with_the_coupling_eV": 0.7, "valence_top_at": "Γ", "conduction_bottom_at": "Γ", "valence_spin_splitting_meV": 0, "valence_spin_splitting_coefficient_α_eV_Å": "under 0.05", "conduction_spin_splitting_meV": 0, "conduction_spin_splitting_coefficient_α_eV_Å": "under 0.05"}, "ground_state": {"method": "r²SCAN", "program": "dft", "energy_above_hull_meV_per_atom": 38, "magnetic_order": "none"}, "notes_on_the_results": {"notes": ["Without the coupling, the valence edge at Γ has three levels within 51 meV. With it, the second pair of levels there lies 33 meV lower than the first, and the third 76 meV lower. The closest fit to one threefold level has a split-off energy of 42 meV, with the reverse of the coupling's sign in p orbitals. That doesn't count as a value, since unrelated levels can fit so small an energy by chance.", "Without the coupling, the conduction edge isn't a threefold level that lies clear of the other bands, so it gets no split-off energy.", "Spins at the valence edge: the band's two branches lie within 1 meV of each other. Near Γ they have no splitting that is linear in k, or one with a coefficient under 0.05 eV Å.", "Spins at the conduction edge: the band's two branches lie within 1 meV of each other. Near Γ they have no splitting that is linear in k, or one with a coefficient under 0.05 eV Å."]}, "run_times": {"this_property": ["r²SCAN+SOC single point with band energies (10 atoms, 128 k-points, with a search for the band edges): 69 s on 16 vCPUs (AMD EPYC)."]}}